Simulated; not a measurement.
{"formula": "C4H7BrINS2", "space_group": "Cc", "property": "electric field gradients and quadrupole couplings", "method": {"name": "r²SCAN+rVV10", "program": "dft", "known_error": "In our tests on 74 crystals, 83 quadrupole couplings of various elements lay typically 10% from the measured ones, and within 25% four times in five, though small ones can be far off."}, "notes": ["The gradients are for atoms at rest. Vzz is the tensor's principal value of largest size. A coupling is the size of eQVzz/h, for the isotope's tabulated quadrupole moment Q (Stone, IAEA, INDC(NDS)-0833, 2021). A site's number counts its element's sites in the structure's order.", "Spin–orbit coupling is left out, which can move the gradients at and beside I. In our tests it moved some heavy elements' by next to nothing, and Bi's in Bi₂Se₃ by over half.", "Our tests had no ²H, and no ¹⁴N in a molecule. Where water or a CH₃, NH₃ or NH₄ group turns, a measured coupling is an average, and can be far smaller.", "The remaining notes are on the crystal's structure and ground state.", "In a crystal of molecules, the gap in r²SCAN+rVV10 was typically 35 to 45% narrower than by G₀W₀ in our tests."], "caution": "Some of these results are doubtful; see the notes after them.", "values": {"sites": {"C1": {"Vzz_1e21_V_per_m2": 3.42, "asymmetry": 0.32}, "C2": {"Vzz_1e21_V_per_m2": 3.26, "asymmetry": 0.45}, "C3": {"Vzz_1e21_V_per_m2": 2.09, "asymmetry": 0.22}, "C4": {"Vzz_1e21_V_per_m2": 3.72, "asymmetry": 0.13}, "H1": {"Vzz_1e21_V_per_m2": 2.79, "asymmetry": 0.03, "isotope": "2H", "quadrupole_coupling_size_MHz": 0.193, "highest_NQR_line_MHz": 0.146}, "H2": {"Vzz_1e21_V_per_m2": 2.64, "asymmetry": 0.07, "isotope": "2H", "quadrupole_coupling_size_MHz": 0.182, "highest_NQR_line_MHz": 0.14}, "H3": {"Vzz_1e21_V_per_m2": 2.7, "asymmetry": 0.04, "isotope": "2H", "quadrupole_coupling_size_MHz": 0.186, "highest_NQR_line_MHz": 0.142}, "H4": {"Vzz_1e21_V_per_m2": 2.68, "asymmetry": 0.09, "isotope": "2H", "quadrupole_coupling_size_MHz": 0.185, "highest_NQR_line_MHz": 0.143}, "H5": {"Vzz_1e21_V_per_m2": 2.71, "asymmetry": 0.09, "isotope": "2H", "quadrupole_coupling_size_MHz": 0.187, "highest_NQR_line_MHz": 0.145}, "H6": {"Vzz_1e21_V_per_m2": 2.69, "asymmetry": 0.07, "isotope": "2H", "quadrupole_coupling_size_MHz": 0.186, "highest_NQR_line_MHz": 0.142}, "H7": {"Vzz_1e21_V_per_m2": 2.59, "asymmetry": 0.06, "isotope": "2H", "quadrupole_coupling_size_MHz": 0.179, "highest_NQR_line_MHz": 0.137}, "N": {"Vzz_1e21_V_per_m2": -7.09, "asymmetry": 0.11, "isotope": "14N", "quadrupole_coupling_size_MHz": 3.5, "highest_NQR_line_MHz": 2.73}, "S1": {"Vzz_1e21_V_per_m2": 16.5, "asymmetry": 0.97, "isotope": "33S", "quadrupole_coupling_size_MHz": 27.7, "highest_NQR_line_MHz": 15.8}, "S2": {"Vzz_1e21_V_per_m2": -21.7, "asymmetry": 0.9, "isotope": "33S", "quadrupole_coupling_size_MHz": 36.4, "highest_NQR_line_MHz": 20.5}, "I": {"Vzz_1e21_V_per_m2": 150, "asymmetry": 0.04, "isotope": "127I", "quadrupole_coupling_size_MHz": 2500, "highest_NQR_line_MHz": 750}, "Br": {"Vzz_1e21_V_per_m2": 40.8, "asymmetry": 0.07, "Vzz_axis": "towards a neighbouring I", "isotope": "79Br", "quadrupole_coupling_size_MHz": 305, "highest_NQR_line_MHz": 153}}}, "structure": {"cell": {"a": 15.274, "b": 5.824, "c": 12.001, "beta": 124.48}, "sites": [["C", "4a", 0, 0.0551, 0], ["C", "4a", 0.0308, 0.2161, 0.116], ["C", "4a", 0.3747, 0.1464, 0.3883], ["C", "4a", 0.398, 0.4084, 0.2474], ["H", "4a", 0.0469, 0.128, 0.2055], ["H", "4a", 0.0684, 0.0131, -0.0028], ["H", "4a", 0.0988, 0.322, 0.1429], ["H", "4a", 0.3144, 0.3819, 0.1677], ["H", "4a", 0.4151, 0.4083, 0.7579], ["H", "4a", 0.4475, 0.3189, 0.2218], ["H", "4a", 0.4645, 0.3943, 0.0041], ["N", "4a", 0.4215, 0.3243, 0.3753], ["S", "4a", 0.2832, 0.0142, 0.7525], ["S", "4a", 0.4179, 0.0913, 0.5539], ["I", "4a", 0.2073, 0.2844, 0.8496], ["Br", "4a", 0.1177, 0.4273, 0.4423]], "relaxed_in": "r²SCAN+rVV10", "starting_structure": "a measured one from the Crystallography Open Database"}, "ground_state": {"method": "r²SCAN+rVV10", "program": "dft", "energy_above_hull_meV_per_atom": 165, "magnetic_order": "none"}, "notes_on_the_results": {"notes": ["Among the atoms of Br, Vzz lies along 2 different directions.", "By Löwdin's projections, Br's p orbital along the axis of Vzz holds 1.57 electrons, and the two across it 1.96 each on average. These counts move charge from anions to cations, so they compare only between sites with like neighbours, and to about 0.03 electron. In our tests such counts followed large changes of a gradient, but not always those of about 10%.", "Where the asymmetry is near 1, Vzz's sign and axis say little.", "The remaining notes are on the crystal's structure and ground state.", "Its volume ends 6% smaller than in the measured structure from which it began. The calculation leaves out thermal and zero-point expansion."]}, "run_times": {"this_property": ["r²SCAN+rVV10 single point with electric field gradients (32 atoms, 108 k-points): 24 s on 16 vCPUs (AMD EPYC).", "r²SCAN+rVV10 single point (32 atoms, 108 k-points): 30 s on 16 vCPUs (AMD EPYC).", "Together these used 14 vCPU-minutes."]}}